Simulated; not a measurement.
{"formula": "BaSr4Tl5", "space_group": "P4/mmm", "property": "orbital make-up of the electronic states", "method": {"name": "r²SCAN, with Löwdin's projections of the states", "program": "our DFT code", "known_error": "In our tests on 61 crystals, our DFT code and VASP agreed within 0.05 eV on a centre and 1 point on a share nine times in ten, but another choice of orbitals often changes a share by 10 to 60% of itself, and typically moves a centre by 0.1 eV, or by 0.3 for an early metal's d and 0.7 for a metal's p."}, "notes": ["Our DFT code projects the states on free atoms' orbitals, made orthogonal by Löwdin's method, and our own script averages over energy, so counts and shares are approximate.", "A shell's centre is the mean energy of the middle 80% of its filled states, over all its element's atoms, and its marks are the means around their 10% and 90% points. Its count includes its share of the bonds, so a formally empty shell has one too.", "Energies are from the valence-band top, and states are counted down to −17 eV. A shell may have gaps between its marks, so its centre is a mean and needn't be a level. Weight in a distant band can pull a mark far out, and the centre too.", "The shares of the highest filled and the lowest empty state are means over any states that are degenerate with them. Those within 0.3 eV can differ, since a flatter band nearby can outweigh that state.", "The rest of the states lies in shells that aren't named, such as most elements' outer s, or in no orbital, as between the atoms. Most metals' empty p shells aren't projected on, so their neighbours' counts and shares take in part of that weight.", "The empty d shells of Ba and Sr are projected on for the shares, and not for the counts.", "The d shells of Ba and Sr are wide enough to take in part of the neighbours' states, so their weight in the filled states can be too high.", "These states are calculated without spin–orbit coupling, which would split Ba 5p and Tl 6p, and could mix or swap the make-up of the band edges.", "The remaining notes are on the crystal's structure and ground state.", "The ground state's two gaps alone don't show whether spin–orbit coupling has inverted the bands.", "r²SCAN can choose the wrong magnetic order, or give one to a crystal that really has none."], "caution": "The crystal's structure or ground state is in some doubt; see the notes after the results.", "values": {"filled_shells": {"Ba 5p": {"electrons_per_atom": 5.9, "centre_eV": -14.18, "lower_mark_eV": -14.4, "upper_mark_eV": -13.9}, "Tl 6s": {"electrons_per_atom": 1.7, "centre_eV": -6.3, "lower_mark_eV": -7.2, "upper_mark_eV": -4.2}, "Tl 6p": {"electrons_per_atom": 2.6, "centre_eV": -1.08, "lower_mark_eV": -3.3, "upper_mark_eV": -0.3}}, "shares_within_0.3_eV_of_the_valence_band_top_percent": {"Tl 6p": 63, "Sr 4d": 19, "Ba 5d": 7, "Tl 6s": 5, "the rest": 6}, "shares_within_0.3_eV_of_the_conduction_band_bottom_percent": {"Tl 6p": 50, "Sr 4d": 33, "Ba 5d": 10, "Tl 6s": 3, "the rest": 4}, "shares_of_the_highest_filled_state_percent": {"Tl 6p": 77, "Sr 4d": 11, "Ba 5d": 8, "the rest": 3}, "shares_of_the_lowest_empty_state_percent": {"Tl 6p": 39, "Sr 4d": 30, "Tl 6s": 15, "Ba 5d": 13, "the rest": 3}}, "structure": {"cell": {"a": 4.122, "c": 20.661}, "sites": [["Ba", "1a", 0, 0, 0], ["Sr", "2g", 0, 0, 0.2051], ["Sr", "2g", 0, 0, 0.4014], ["Tl", "1d", 0.5, 0.5, 0.5], ["Tl", "2h", 0.5, 0.5, 0.1097], ["Tl", "2h", 0.5, 0.5, 0.3026]], "relaxed_in": "r²SCAN", "starting_structure": "a calculated one from the Alexandria database"}, "ground_state": {"method": "r²SCAN", "program": "our DFT code", "energy_above_hull_meV_per_atom": 0, "magnetic_order": "antiferromagnetic"}, "notes_on_the_results": {"notes": ["The highest energy at which Ba 5p holds most of the states is −13.89 eV, and the next band begins 2.05 eV above that.", "The remaining notes are on the crystal's structure and ground state.", "In r²SCAN, a gap as narrow as this crystal's is often half the real one, or less."]}, "run_times": {"this_property": ["Our DFT code, r²SCAN single point with density of states, 4 runs (20 atoms, 5×5×5 k-mesh, 10×10×10 k-mesh for the density of states, spin-polarised): 4.7 to 8.9 min each on 16 vCPUs (Intel Xeon), summing to 30 min.", "Of these, the runs added for the analysis of the shells (methods run: r²SCAN) used 4.6 vCPU-hours.", "Of these, the runs added for the analysis of the band edges (methods run: r²SCAN) used 3.3 vCPU-hours.", "A calculation may also rest on runs that weren't added for it."]}}